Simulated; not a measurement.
{"material": "YTe on 6H-SiC(000-1)", "family": "contacts to silicon carbide", "design": {"semiconductor": "6H-SiC", "face": "(000-1)", "contact": "YTe"}, "name": "YTe on 6H-SiC(000-1)", "semiconductor": "6H-SiC", "semiconductor_face": "(000-1)", "contact": "YTe", "contact_structure": "relaxed from COD 9008769", "contact_space_group": "Fm-3m", "spin": "none, so any magnetic order is left out", "terminating_element": null, "segregated_element": null, "method": "Periodic cells of alternating semiconductor and contact, each with two interfaces and its own orientation of the contact, which takes the strain. The learned potential PET-MAD chose each cell's endings and arrangement. Our DFT code then relaxed all but the semiconductor's middle in r²SCAN (PAW, 480 eV). A barrier joins r²SCAN's Fermi level to the bulk's HSE06 band edges through the electrostatic potential in that middle, with spin–orbit coupling in the valence edge. It is the named face's, and the interface energy is the mean of that face's and the opposite one's. The interface energy is against the bulk semiconductor and the strained contact, whose strain energy is the learned potential's, at the chemical potentials given, which are in the middle of any range that is left free, and against the pure element for any added atoms. That with no reservoir has each cell at the potentials that favour it least, of those that the two crystals allow. A relaxation has settled once its forces are under 0.12 eV/Å and the next step promises under 0.03 eV, or once they are under 0.35 eV/Å and two steps have gained under 0.03 eV.", "check_against_measurements": {"summary": "This method failed its comparison with measurements on such contacts. Against 8 published barriers of cleanly laid or reacted contacts on bare 6H-SiC, it was 0.39 eV off (root mean square), and 0.18 eV too high on average. Seven more, on oxygen-covered 3C-SiC, were 0.71 eV too low. Over all 15, the difference between two contacts was 0.51 eV off, which is worse than the 0.41 eV of predicting none, and had the right sign in only 12 of 23 pairs that differ by 0.2 eV or more. Most compounds, and interface energies, are unchecked. The calculated gaps are 0.11 to 0.14 eV under the measured ones in Hara's thesis (Kyoto University). So these values are this method's, and aren't known to be a real contact's.", "properties": {}}, "notes": ["with one cell, the barrier is that of the arrangement found, and another search could give a different one", "on this polar face the barrier is rough, as the potential's slope in the semiconductor's middle is followed in a straight line to the face", "every interface is clean and at 0 K; the search lets the outer 3 to 4 Å of each crystal mix, which for a reactive metal can take up most or all of the contact, as that may be only 11 Å thick", "the search is short and can miss the lowest arrangement, and the barriers have no image lowering or band bending", "the k-mesh is shifted to leave out the zone's centre, so states at a band's very edge aren't sampled; a negative barrier means that the Fermi level lies in the band, and its size is rough", "VASP supplied the band edges' small steps from the k-mesh to the true extrema, and the spin–orbit shift", "the search could add or remove outer atoms, so the element that meets the contact needn't be the one that usually ends this face"], "electron_barrier_eV": 2.03, "hole_barrier_eV": 0.88, "hse06_band_gap_eV": 2.91, "interface_energy_J_per_m2": 1.38, "interface_energy_with_no_reservoir_J_per_m2": 1.38, "values_are": "means over the cells", "cells_without_a_result": 0, "barrier_standard_error_eV": 0.27, "barrier_standard_error_is": "from the 0.27 eV by which such a contact's cells usually scatter", "chemical_potentials_against_the_elements_eV": {"Si": -0.36, "C": -0.36, "Y": -1.54, "Te": -1.54}, "cells": [{"contact_face": "(111)", "contact_strains_percent": [5.9, 5.9], "area_angstrom2": 73.8, "formula": "C81Si81Te16Y16", "electron_barrier_eV": 2.03, "hole_barrier_eV": 0.88, "interface_energy_J_per_m2": 1.38, "rough_electron_barrier_at_the_opposite_face_eV": 0.95, "k_mesh": [4, 4, 1], "largest_force_eV_per_angstrom": 0.097, "relaxation_settled": true, "thickest_mixed_layer_angstrom": 0.0, "contact_atoms": 32, "contact_atoms_over_3.6_angstrom_from_the_semiconductors": 21, "structure_from_the_learned_potential": {"lattice_angstrom": [[9.23, 0.0, 0.0], [4.615, 7.993, 0.0], [1.813, -2.968, 36.986]], "species": ["Y", "Te", "Te", "Te", "Y", "Y", "Te", "Y", "Si", "Si", "Si", "Si", "Si", "Si", "Si", "Si", "Si", "C", "C", "C", "C", "C", "C", "C", "C", "C", "Si", "Si", "Si", "Si", "Si", "Si", "Si", "Si", "Si", "C", "C", "C", "C", "C", "C", "C", "C", "C", "Si", "Si", "Si", "Si", "Si", "Si", "Si", "Si", "Si", "C", "C", "C", "C", "C", "C", "C", "C", "C", "Si", "Si", "Si", "Si", "Si", "Si", "Si", "Si", "Si", "C", "C", "C", "C", "C", "C", "C", "C", "C", "Si", "Si", "Si", "Si", "Si", "Si", "Si", "Si", "Si", "C", "C", "C", "C", "C", "C", "C", "C", "C", "Si", "Si", "Si", "Si", "Si", "Si", "Si", "Si", "Si", "C", "C", "C", "C", "C", "C", "C", "C", "C", "Si", "Si", "Si", "Si", "Si", "Si", "Si", "Si", "Si", "C", "C", "C", "C", "C", "C", "C", "C", "C", "Si", "Si", "Si", "Si", "Si", "Si", "Si", "Si", "Si", "C", "C", "C", "C", "C", "C", "C", "C", "C", "Si", "Si", "Si", "Si", "Si", "Si", "Si", "Si", "Si", "C", "C", "C", "C", "C", "C", "C", "C", "C", "Y", "Y", "Y", "Y", "Te", "Te", "Te", "Te", "Y", "Y", "Y", "Y", "Te", "Te", "Te", "Te", "Y", "Y", "Y", "Y", "Te", "Te", "Te", "Te"], "cartesian_positions_angstrom": [[4.372, 2.836, -14.869], [2.499, 1.389, -12.948], [9.696, 6.712, -12.962], [6.728, 2.222, -12.948], [6.921, 5.691, -13.036], [8.844, 0.027, -12.94], [3.971, 4.973, -12.802], [9.621, 3.628, -12.728], [7.703, 4.471, -10.437], [9.281, 7.057, -10.42], [6.078, 7.1, -10.439], [9.227, 1.744, -10.393], [6.194, 1.817, -10.371], [3.029, 1.736, -10.373], [12.327, 7.144, -10.39], [10.794, 4.44, -10.369], [4.58, 4.483, -10.302], [4.632, 0.881, -9.902], [7.695, 6.248, -9.821], [6.143, 3.586, -9.803], [9.222, 3.549, -9.784], [3.091, 3.508, -9.766], [10.8, 6.218, -9.749], [7.677, 0.922, -9.72], [1.527, 0.866, -9.734], [4.599, 6.225, -9.688], [7.693, 6.225, -7.898], [4.624, 0.884, -7.9], [9.226, 3.555, -7.884], [6.157, 3.566, -7.871], [10.776, 6.215, -7.869], [3.076, 3.539, -7.856], [1.532, 0.881, -7.854], [7.688, 0.899, -7.846], [4.608, 6.222, -7.83], [3.088, 0.003, -7.273], [4.624, 2.657, -7.27], [9.226, 5.332, -7.272], [7.688, 2.678, -7.253], [6.149, 0.002, -7.259], [6.162, 5.337, -7.254], [10.762, 2.662, -7.258], [3.075, 5.316, -7.24], [9.224, 0.006, -7.231], [-0.0, 0.003, -5.338], [1.536, 2.665, -5.35], [3.075, 5.324, -5.342], [3.082, 0.001, -5.356], [4.619, 2.661, -5.352], [6.158, 5.332, -5.348], [6.15, 0.002, -5.35], [7.692, 2.67, -5.348], [9.229, 5.33, -5.36], [7.689, 0.891, -4.724], [9.23, 3.555, -4.726], [10.767, 6.218, -4.727], [1.543, 0.888, -4.726], [3.078, 3.547, -4.726], [4.615, 6.216, -4.723], [4.615, 0.889, -4.725], [6.152, 3.555, -4.726], [7.694, 6.22, -4.727], [7.692, 0.888, -2.831], [9.23, 3.553, -2.831], [10.768, 6.217, -2.831], [1.538, 0.888, -2.831], [3.077, 3.553, -2.831], [4.615, 6.217, -2.831], [4.615, 0.888, -2.831], [6.153, 3.553, -2.831], [7.692, 6.217, -2.831], [6.153, 1.776, -2.204], [7.692, 4.441, -2.204], [9.23, 7.105, -2.204], [9.23, 1.776, -2.204], [10.768, 4.441, -2.204], [12.307, 7.105, -2.204], [3.077, 1.776, -2.204], [4.615, 4.441, -2.204], [6.153, 7.105, -2.204], [6.153, 1.776, -0.317], [7.692, 4.441, -0.317], [9.23, 7.105, -0.317], [9.23, 1.776, -0.317], [10.768, 4.441, -0.317], [12.307, 7.105, -0.317], [3.077, 1.776, -0.317], [4.615, 4.441, -0.317], [6.153, 7.105, -0.317], [0.0, 0.0, 0.307], [1.538, 2.664, 0.307], [3.077, 5.329, 0.307], [3.077, 0.0, 0.307], [4.615, 2.664, 0.307], [6.153, 5.329, 0.307], [6.153, 0.0, 0.307], [7.692, 2.664, 0.307], [9.23, 5.329, 0.307], [0.0, 0.0, 2.2], [1.538, 2.664, 2.2], [3.077, 5.329, 2.2], [3.077, 0.0, 2.2], [4.615, 2.664, 2.2], [6.153, 5.329, 2.2], [6.153, 0.0, 2.2], [7.692, 2.664, 2.2], [9.23, 5.329, 2.2], [6.153, 1.776, 2.831], [7.692, 4.441, 2.831], [9.23, 7.105, 2.831], [9.23, 1.776, 2.831], [10.768, 4.441, 2.831], [12.307, 7.105, 2.831], [3.077, 1.776, 2.831], [4.615, 4.441, 2.831], [6.153, 7.105, 2.831], [6.154, 1.777, 4.719], [7.695, 4.437, 4.728], [9.228, 7.102, 4.719], [9.237, 1.779, 4.724], [10.768, 4.43, 4.724], [12.309, 7.102, 4.719], [3.069, 1.778, 4.724], [4.612, 4.437, 4.728], [6.154, 7.107, 4.728], [7.699, 0.89, 5.33], [9.231, 3.55, 5.364], [10.768, 6.206, 5.329], [1.538, 0.888, 5.364], [3.075, 3.549, 5.363], [4.616, 6.214, 5.35], [4.608, 0.891, 5.33], [6.153, 3.551, 5.35], [7.691, 6.214, 5.35], [10.768, 6.195, 7.209], [4.599, 0.894, 7.21], [7.707, 0.894, 7.21], [6.153, 3.548, 7.244], [4.614, 6.214, 7.243], [7.693, 6.215, 7.243], [3.07, 3.546, 7.273], [1.538, 0.892, 7.274], [9.237, 3.545, 7.274], [6.153, -0.004, 7.733], [6.153, 5.326, 7.862], [4.625, 2.658, 7.866], [13.837, 7.981, 7.866], [12.309, 5.336, 7.866], [7.698, 7.982, 7.867], [7.681, 2.659, 7.867], [9.226, 5.336, 7.867], [10.768, 2.661, 7.902], [6.153, -0.004, 9.56], [6.154, 5.326, 9.767], [9.182, 0.002, 9.78], [12.277, 5.365, 9.782], [3.125, 0.002, 9.783], [4.635, 2.614, 9.782], [7.672, 2.615, 9.783], [9.26, 5.365, 9.783], [1.538, 2.661, 9.873], [1.538, 0.857, 10.37], [9.206, 3.563, 10.37], [3.101, 3.562, 10.37], [4.674, 0.85, 10.381], [10.769, 6.281, 10.381], [7.635, 0.85, 10.382], [7.669, 6.201, 10.485], [4.637, 6.201, 10.485], [6.154, 3.575, 10.485], [4.349, 4.28, 12.141], [6.149, 7.416, 12.145], [7.966, 4.282, 12.146], [6.155, 0.0, 12.156], [1.539, 2.648, 13.841], [12.98, 6.692, 14.188], [8.55, 6.718, 14.184], [6.155, 2.556, 14.185], [6.172, 5.319, 15.705], [3.626, 1.469, 15.839], [10.732, 5.044, 15.819], [8.686, 1.437, 15.815], [8.377, 3.981, 17.464], [6.157, 0.007, 17.315], [3.904, 4.055, 17.444], [1.54, -0.081, 17.441], [3.847, 6.702, 19.122], [1.575, 2.637, 18.976], [8.473, 6.646, 19.085], [6.073, 2.617, 19.145], [6.16, 5.296, 20.787], [3.769, 1.25, 20.82], [10.786, 5.281, 20.611], [8.48, 1.433, 20.802]]}, "structure_relaxed_in_r2scan": {"lattice_angstrom": [[9.23, 0.0, 0.0], [4.615, 7.993, 0.0], [1.82, -3.022, 37.117]], "species": ["Y", "Te", "Te", "Te", "Y", "Y", "Te", "Y", "Si", "Si", "Si", "Si", "Si", "Si", "Si", "Si", "Si", "C", "C", "C", "C", "C", "C", "C", "C", "C", "Si", "Si", "Si", "Si", "Si", "Si", "Si", "Si", "Si", "C", "C", "C", "C", "C", "C", "C", "C", "C", "Si", "Si", "Si", "Si", "Si", "Si", "Si", "Si", "Si", "C", "C", "C", "C", "C", "C", "C", "C", "C", "Si", "Si", "Si", "Si", "Si", "Si", "Si", "Si", "Si", "C", "C", "C", "C", "C", "C", "C", "C", "C", "Si", "Si", "Si", "Si", "Si", "Si", "Si", "Si", "Si", "C", "C", "C", "C", "C", "C", "C", "C", "C", "Si", "Si", "Si", "Si", "Si", "Si", "Si", "Si", "Si", "C", "C", "C", "C", "C", "C", "C", "C", "C", "Si", "Si", "Si", "Si", "Si", "Si", "Si", "Si", "Si", "C", "C", "C", "C", "C", "C", "C", "C", "C", "Si", "Si", "Si", "Si", "Si", "Si", "Si", "Si", "Si", "C", "C", "C", "C", "C", "C", "C", "C", "C", "Si", "Si", "Si", "Si", "Si", "Si", "Si", "Si", "Si", "C", "C", "C", "C", "C", "C", "C", "C", "C", "Y", "Y", "Y", "Y", "Te", "Te", "Te", "Te", "Y", "Y", "Y", "Y", "Te", "Te", "Te", "Te", "Y", "Y", "Y", "Y", "Te", "Te", "Te", "Te"], "cartesian_positions_angstrom": [[4.372, 2.892, -14.896], [2.549, 1.363, -12.97], [9.702, 6.66, -12.985], [6.736, 2.232, -12.981], [6.914, 5.637, -12.955], [8.841, 0.052, -12.966], [3.949, 5.014, -12.834], [9.739, 3.616, -12.882], [7.725, 4.46, -10.446], [9.279, 7.058, -10.394], [6.077, 7.096, -10.447], [9.226, 1.743, -10.435], [6.197, 1.815, -10.347], [3.029, 1.741, -10.349], [12.348, 7.155, -10.432], [10.769, 4.427, -10.437], [4.579, 4.479, -10.278], [4.629, 0.885, -9.887], [7.704, 6.243, -9.808], [6.148, 3.584, -9.796], [9.223, 3.539, -9.76], [3.076, 3.518, -9.771], [10.804, 6.21, -9.774], [7.674, 0.925, -9.712], [1.528, 0.868, -9.736], [4.598, 6.213, -9.679], [7.694, 6.222, -7.896], [4.623, 0.882, -7.888], [9.221, 3.55, -7.882], [6.159, 3.566, -7.866], [10.781, 6.21, -7.888], [3.068, 3.54, -7.861], [1.529, 0.881, -7.861], [7.685, 0.901, -7.849], [4.607, 6.22, -7.832], [3.083, 0.001, -7.264], [4.62, 2.658, -7.265], [9.23, 5.332, -7.269], [7.684, 2.674, -7.236], [6.149, -0.005, -7.255], [6.16, 5.337, -7.248], [10.76, 2.659, -7.25], [3.073, 5.315, -7.239], [9.222, 0.005, -7.231], [-0.003, 0.003, -5.342], [1.534, 2.664, -5.351], [3.073, 5.323, -5.346], [3.081, 0.0, -5.356], [4.616, 2.661, -5.354], [6.158, 5.33, -5.349], [6.149, -0.003, -5.353], [7.69, 2.67, -5.345], [9.229, 5.33, -5.362], [7.686, 0.89, -4.722], [9.23, 3.556, -4.723], [10.767, 6.215, -4.725], [1.541, 0.887, -4.725], [3.077, 3.548, -4.725], [4.614, 6.216, -4.724], [4.615, 0.888, -4.725], [6.151, 3.554, -4.723], [7.694, 6.219, -4.726], [7.692, 0.888, -2.831], [9.23, 3.553, -2.831], [10.768, 6.217, -2.831], [1.538, 0.888, -2.831], [3.077, 3.553, -2.831], [4.615, 6.217, -2.831], [4.615, 0.888, -2.831], [6.153, 3.553, -2.831], [7.692, 6.217, -2.831], [6.153, 1.776, -2.204], [7.692, 4.441, -2.204], [9.23, 7.105, -2.204], [9.23, 1.776, -2.204], [10.768, 4.441, -2.204], [12.307, 7.105, -2.204], [3.077, 1.776, -2.204], [4.615, 4.441, -2.204], [6.153, 7.105, -2.204], [6.153, 1.776, -0.317], [7.692, 4.441, -0.317], [9.23, 7.105, -0.317], [9.23, 1.776, -0.317], [10.768, 4.441, -0.317], [12.307, 7.105, -0.317], [3.077, 1.776, -0.317], [4.615, 4.441, -0.317], [6.153, 7.105, -0.317], [0.0, 0.0, 0.307], [1.538, 2.664, 0.307], [3.077, 5.329, 0.307], [3.077, 0.0, 0.307], [4.615, 2.664, 0.307], [6.153, 5.329, 0.307], [6.153, 0.0, 0.307], [7.692, 2.664, 0.307], [9.23, 5.329, 0.307], [0.0, 0.0, 2.2], [1.538, 2.664, 2.2], [3.077, 5.329, 2.2], [3.077, 0.0, 2.2], [4.615, 2.664, 2.2], [6.153, 5.329, 2.2], [6.153, 0.0, 2.2], [7.692, 2.664, 2.2], [9.23, 5.329, 2.2], [6.153, 1.776, 2.831], [7.692, 4.441, 2.831], [9.23, 7.105, 2.831], [9.23, 1.776, 2.831], [10.768, 4.441, 2.831], [12.307, 7.105, 2.831], [3.077, 1.776, 2.831], [4.615, 4.441, 2.831], [6.153, 7.105, 2.831], [6.153, 1.778, 4.719], [7.695, 4.44, 4.727], [9.228, 7.104, 4.719], [9.237, 1.78, 4.724], [10.768, 4.433, 4.724], [12.309, 7.105, 4.719], [3.07, 1.78, 4.724], [4.612, 4.439, 4.727], [6.153, 7.11, 4.727], [7.698, 0.893, 5.334], [9.23, 3.552, 5.363], [10.769, 6.21, 5.332], [1.538, 0.889, 5.363], [3.075, 3.553, 5.362], [4.614, 6.217, 5.347], [4.608, 0.892, 5.332], [6.154, 3.552, 5.347], [7.691, 6.218, 5.347], [10.768, 6.203, 7.214], [4.602, 0.895, 7.214], [7.705, 0.896, 7.216], [6.154, 3.55, 7.241], [4.612, 6.219, 7.241], [7.695, 6.219, 7.241], [3.071, 3.549, 7.272], [1.537, 0.896, 7.273], [9.235, 3.548, 7.273], [6.153, 0.0, 7.753], [6.153, 5.329, 7.856], [4.626, 2.662, 7.867], [13.838, 7.985, 7.87], [12.31, 5.339, 7.867], [7.698, 7.986, 7.867], [7.68, 2.662, 7.87], [9.227, 5.338, 7.867], [10.769, 2.666, 7.904], [6.154, 0.001, 9.586], [6.154, 5.329, 9.748], [9.171, 0.013, 9.784], [12.268, 5.373, 9.778], [3.135, 0.014, 9.777], [4.634, 2.61, 9.778], [7.674, 2.608, 9.784], [9.27, 5.373, 9.777], [1.538, 2.664, 9.859], [1.539, 0.871, 10.375], [9.216, 3.563, 10.375], [3.092, 3.562, 10.37], [4.672, 0.857, 10.392], [10.769, 6.282, 10.391], [7.632, 0.855, 10.395], [7.668, 6.204, 10.477], [4.641, 6.203, 10.48], [6.154, 3.582, 10.479], [4.348, 4.286, 12.066], [6.165, 7.412, 12.069], [7.965, 4.299, 12.07], [6.134, -0.013, 12.179], [1.568, 2.686, 14.007], [13.052, 6.687, 14.22], [8.491, 6.678, 14.24], [6.171, 2.63, 14.214], [6.102, 5.288, 15.96], [3.749, 1.446, 15.91], [10.801, 5.186, 15.897], [8.597, 1.411, 15.811], [8.424, 3.948, 17.556], [6.147, 0.013, 17.503], [3.836, 4.012, 17.574], [1.519, -0.018, 17.532], [3.864, 6.64, 19.225], [1.58, 2.639, 19.141], [8.353, 6.585, 19.241], [6.035, 2.668, 19.262], [6.104, 5.281, 20.954], [3.721, 1.194, 20.942], [10.729, 5.297, 20.72], [8.464, 1.442, 20.93]]}}], "run_times": ["structure search with the learned potential PET-MAD, 2 runs (141 to 194 atoms): 917 to 931 s each on 16 vCPUs (AMD EPYC).", "r²SCAN relaxation in our DFT code (194 atoms): 235 s on 16 vCPUs (AMD EPYC).", "r²SCAN single point in our DFT code (194 atoms): 1,235 s on 16 vCPUs (Intel Xeon)."]}